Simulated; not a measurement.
{"reaction": "[Cu(H₂O)₄]⁺ + C₃H₆NO₂⁻ ⇌ [Cu(C₃H₆NO₂)(H₂O)] + 3 H₂O", "what": "Binding of C₃H₆NO₂⁻, to give Cu(I) with 1 × L-alaninate, at a net charge of 0", "ligand": {"name": "L-alaninate", "as_a_neutral_molecule": "C₃H₇NO₂", "SMILES_without_its_movable_protons,_and_with_its_donors_numbered": "[NH2:1][C@@H](C)C([O-:2])=[O:3]"}, "about": "An equilibrium in water at 25 °C and infinite dilution, of the sort that decides what wet etches, cleans and polishes dissolve and keep in solution. A complex here has one central atom, and is given in its lowest form found, with whatever number of bound waters that has. Ions and ligands are crossed to fill series, so many of these species would really precipitate, polymerise or react further, or form too slowly to be seen, and none of that is considered.", "series": ["Binding of C₃H₆NO₂⁻, to give M(I) with 1 × L-alaninate, at a net charge of 0", "Binding of L, with a charge of −1, to give Cu(I) with 1 × L, at a net charge of 0", "Binding of C₃H₆NO₂⁻, to give Cu(I) with n × L-alaninate, at a net charge of +1 − n"], "method": {"solvent": "There are two models of the water, both inside a continuum. The fuller one gives each solute 12 explicit outer waters, beyond any that are bound to its centre. The other has no outer waters. The continuum has no hydrogen bonds, and hydrates small or highly charged ions too weakly, so without outer waters a reaction that neutralises charge is often too favourable by many powers of ten.", "structures": "The learned potential OrbMol-v2, with a cheap continuum and corrections from DFT, searched the number of bound waters, the donors, the protons' places, the shape and the conformation. The lowest forms were then relaxed in B3LYP-D4 by PySCF, in C-PCM water with SMD's radii, with def2-SVP on H to F, def2-TZVP on heavier atoms (less the main groups' f functions), and diffuse functions on N, chalcogens and halogens. They were ranked by their free energy in ωB97M-V, the main method, less 8 kJ/mol for each bound water, which is our estimate of its gain from outer waters. The lowest was given outer waters, as were any close second and any likely form with one or two more bound waters, which may last only among outer ones. The lowest of those was then taken, by that method and the potential's vibrations, or by DFT's own where those were in doubt. It's used in every method. The model with no outer waters uses the form from which that cluster was begun, which needn't be its own lowest. Except under its clusters, a species is described below as it is with no outer waters.", "outer_waters": "The learned potential searched about 250 arrangements of the outer waters on that form, and B3LYP-D4 relaxed the whole of the likeliest cluster in which the solute keeps its protons and ligands. Its vibrations are from one-sided differences of DFT's forces, less the potential's estimate of their anharmonic error. A solute X has the chemical potential of X(H₂O)₁₂, less that of (H₂O)₁₂ at a twelfth of the liquid's concentration. One minimum so stands for the liquid's many arrangements. Bound waters may come off as it relaxes, which leaves more than 12 outer ones, and those further ones are subtracted at water's own chemical potential. The solute's conformation isn't searched again among the waters, so it may keep an inner hydrogen bond that they would really open. A free ligand, or an ion with only water's ligands, usually has the mean of two or three independent searches. Any CCSD(T) value with outer waters is ωB97M-V's, plus what CCSD(T) changes in the reaction without them, in which each proton is for this counted as H₃O⁺ less H₂O. There is none if a species has another form among the waters.", "free_energies": "All methods share the terms for nuclear motion: a rigid rotor with B3LYP-D4's unscaled harmonic vibrations, from differences of its forces, with Grimme's free-rotor entropy for modes under about 100 cm⁻¹. Small imaginary wavenumbers, which waters' nearly free turns often give, count as real. The terms include the spin's multiplicity and the symmetry number, which for a complex and its clusters is that of its donors on the nearest ideal polyhedron, halved if it's chiral and its ligand isn't. A linear complex has the whole molecule's, if that is larger. Other forms, conformers and orbital degeneracy aren't counted. Solutes are at 1 mol/L, and water is the pure liquid.", "energies": "Final energies are single points by PySCF, in the def2-TZVPD basis with density fitting, in SMD's continuum of water at 25 °C, with SMD18's radii for Br and I and at least 2 Å for each metal. Elements past Kr have def2's scalar-relativistic core potentials, and there is no other relativity, no spin–orbit coupling and no counterpoise correction. The second continuum is C-PCM, with 1.2 times the van der Waals radii (1.32 Å for H, and at least 2.4 Å for metals) and no surface tensions. The values in a vacuum are on the same structures. There most ions with two or more negative charges don't bind their last electrons, which only the basis holds in. CCSD(T) is a composite estimate of its basis limit in a vacuum, with ωB97M-V's solvation energy added: Hartree–Fock in quadruple zeta, MP2's correlation extrapolated from triple and quadruple zeta (both by PySCF), and Psi4's DLPNO-CCSD(T) less its local MP2 in triple zeta, with its normal cut-offs, but for a tight one on pairs and looser ones on triples. The bases are jun-cc-pV(n+d)Z for H, B to F and Al to Cl, cc-pwCVnZ for the d block, and aug-cc-pwCVnZ less its highest diffuse shell for the heavier p block, with core potentials from Cu on. The d block's outer cores and the heavier p block's d shells are correlated, and other cores are frozen. On 14 small reactions of ours, the local approximation was 0.014 eV (0.6% of their mean size) from canonical CCSD(T) on average, and at most 0.04 eV (3%), and bound every complex a little too weakly.", "water": "With outer waters, a water molecule's chemical potential is the step from (H₂O)₁₂ to (H₂O)₁₃, by the means of about 16 searches of each. Without them, it's that of one molecule in the continuum, at 55.34 mol/L.", "properties": "Charges, spins and Wiberg's bond orders are of ωB97M-V's orbitals in SMD, in intrinsic atomic orbitals that are built on the free atoms' Hartree–Fock orbitals. The frontier levels are that calculation's too, where the lowest empty one is often a diffuse state, and the dipole is about the centre of mass.", "tests": "Of 464 species that were searched again with twice the starts, 13 came out over 14 kJ/mol lower with outer waters, which is 2.5 powers of ten in a constant, and 13 as much higher. The largest fall was 25 kJ/mol. Of 925 searches of outer waters on ions that had several, 1 ended over 25 kJ/mol above their middle one, or the lower of two. Such a stray is left out, but wouldn't be noticed in a complex with a ligand, which nearly always has only one. In 189 reactions with no outer waters, ωB97M-V/def2-QZVPPD was 2.9 kJ/mol from the main method on average (4.2% of their free energies' mean size). In 189 reactions with no outer waters, ωB97M-V by Psi4 was 0.9 kJ/mol from the main method on average (1.3% of their free energies' mean size).", "runs": "The runs below include those on rival forms, whose warnings needn't apply to the forms that are used."}, "results": [{"model": "with 12 outer waters", "equation": "[Cu(H₂O)₄]⁺ + C₃H₆NO₂⁻ ⇌ [Cu(C₃H₆NO₂)(H₂O)] + 3 H₂O", "known_error": "Against 553 binding constants that were measured, or follow from measured constants, ωB97M-V's values with 12 outer waters were 2.5 powers of ten off on average (50% of their mean size), with a mean error of +1.8. The other methods' average misses were: PBE0-D3(BJ) 3.3, r²SCAN-D4 2.9, CCSD(T) 2.5 (on 131). Between like-charged cases that differ only in the ion or the ligand, the 2741 changes were off by 67% of their measured mean size, and 92% of the 1754 of a power of ten or more had the right sign. Within one oxidation state, the 2708 changes were off by 67% of their measured mean size, and 92% of the 1736 of a power of ten or more had the right sign. The check of ωB97M-V, whose marks were 2 powers of ten, 50% and 85%, was missed. For the 172 with a ligand that we class, like this one, as binding by two donors, the mean error was +2.3, with a standard deviation of 1.8. For the 47 with this case's charges, the mean error was +0.0, with a standard deviation of 2.1. For the 5 with this ion, the mean error was −1.1, with a standard deviation of 1.3. For the 2 with this ligand, the mean error was +3.1.", "scatter": "Independent searches of one solute's outer waters scatter by about 6 kJ/mol, which here is a standard deviation of about 1.4 in the value.", "log₁₀ K of binding": {"ωB97M-V": 5.6, "PBE0-D3(BJ)": 8.3, "r²SCAN-D4": 7.5, "CCSD(T)": 8.9}, "agreement": "The 4 methods agree in sign, and span 3.3, or 59% of ωB97M-V's value. They share the structures and the model of the water, whose errors aren't in that spread."}, {"model": "with no outer waters", "equation": "[Cu(H₂O)₄]⁺ + C₃H₆NO₂⁻ ⇌ [Cu(C₃H₆NO₂)(H₂O)] + 3 H₂O", "known_error": "Against 553 binding constants that were measured, or follow from measured constants, ωB97M-V's values with no outer waters were 9.3 powers of ten off on average (185% of their mean size), with a mean error of +9.3. The other methods' average misses were: PBE0-D3(BJ) 10.0, r²SCAN-D4 10.1, LC-ωPBE-D3(BJ) 10.4, CCSD(T) 9.1 (on 188). Between like-charged cases that differ only in the ion or the ligand, the 2741 changes were off by 121% of their measured mean size, and 93% of the 1754 of a power of ten or more had the right sign. Within one oxidation state, the 2708 changes were off by 120% of their measured mean size, and 93% of the 1736 of a power of ten or more had the right sign. The check of ωB97M-V, whose marks were 2 powers of ten, 50% and 85%, was missed. For the 172 with a ligand that we class, like this one, as binding by two donors, the mean error was +9.8, with a standard deviation of 4.6. For the 47 with this case's charges, the mean error was +7.4, with a standard deviation of 4.2. For the 5 with this ion, the mean error was +1.9, with a standard deviation of 2.8. For the 2 with this ligand, the mean error was +9.5.", "log₁₀ K of binding": {"ωB97M-V": 12.0, "PBE0-D3(BJ)": 13.1, "r²SCAN-D4": 13.7, "LC-ωPBE-D3(BJ)": 14.3, "CCSD(T)": 15.3}, "agreement": "The 5 methods agree in sign, and span 3.3, or 28% of ωB97M-V's value. They share the structures and the model of the water, whose errors aren't in that spread.", "in_another_continuum": {"ωB97M-V in C-PCM": 13.1}}], "free_energy's_parts_kJ_per_mol": {"ωB97M-V energy in a vacuum": -392.1, "ωB97M-V SMD solvation": 344.8, "B3LYP-D4 nuclear motion, with spin and symmetry": -21.0, "total with no outer waters": -68.3, "ωB97M-V change to the model with outer waters": 36.3, "total with 12 outer waters": -32.1}, "species": [{"species": "[Cu(H₂O)₄]⁺", "spin": "singlet", "coordination_number": 4, "shape": "tetrahedral", "bonds_to_the_centre": [{"donor": "H₂O", "B3LYP-D4_lengths_Å": [2.13, 2.135, 2.158, 2.171], "ωB97M-V_bond_orders": [0.12, 0.11, 0.1, 0.1]}], "ωB97M-V_charges_e": {"Cu": 0.76, "H₂O, on average": 0.06}, "most_positive_proton": {"on": "O", "ωB97M-V_charge_e": 0.43, "B3LYP-D4_bond_length_Å": 0.97}, "ωB97M-V_levels_eV": {"highest filled": -8.526, "lowest empty": 0.333}, "ωB97M-V_dipole_D": 4.19, "ωB97M-V_SMD_solvation_energy_kJ_per_mol": -285.2, "CCSD_T1_diagnostic": 0.0129, "B3LYP-D4_zero_point_energy_kJ_per_mol": 247.7, "B3LYP-D4_symmetric_stretch_of_the_bonds_to_the_centre_cm⁻¹": 277, "symmetry_number": 12, "searched": {"relaxations by the learned potential": 264, "constitutions ranked by DFT": 9, "forms that DFT began to relax": 6}, "other_forms": [{"form": "[Cu(H₂O)₃]⁺", "spin": "singlet", "shape": "T-shaped", "donors": {"H₂O": 3}, "free_energy_above_it_with_no_outer_waters_kJ_per_mol": {"ωB97M-V": -3.2, "PBE0-D3(BJ)": -3.8, "r²SCAN-D4": -4.4, "LC-ωPBE-D3(BJ)": -6.5}}, {"form": "[Cu(H₂O)₂]⁺", "spin": "singlet", "shape": "linear", "donors": {"H₂O": 2}, "free_energy_above_it_with_no_outer_waters_kJ_per_mol": {"ωB97M-V": -0.9, "PBE0-D3(BJ)": -2.3, "r²SCAN-D4": 0.8, "LC-ωPBE-D3(BJ)": -6.2}}], "forms_compared_with_outer_waters": {"about": "Each is from its own search, and as DFT left it. Their free energies are by ωB97M-V and the learned potential's vibrations, and are unsure by about 10 kJ/mol. ", "forms": [{"form": "[Cu(H₂O)₄]⁺", "spin": "singlet", "shape": "tetrahedral", "donors": {"H₂O": 4}, "free_energy_kJ_per_mol": 0}, {"form": "[Cu(H₂O)₃]⁺", "spin": "singlet", "shape": "trigonal planar", "donors": {"H₂O": 3}, "free_energy_kJ_per_mol": 6}]}, "its_clusters_with_outer_waters": [{"hydrogen_bonds_given_to_the_outer_waters": 8, "hydrogen_bonds_taken_from_them": 4, "ωB97M-V_charge_on_them_e": 0.31, "B3LYP-D4_bonds_to_the_centre_Å": {"H₂O": [2.062, 2.175, 2.176, 2.201]}, "ωB97M-V_chemical_potential_less_that_with_no_outer_waters_kJ_per_mol": -1.8}, {"hydrogen_bonds_given_to_the_outer_waters": 8, "hydrogen_bonds_taken_from_them": 4, "ωB97M-V_charge_on_them_e": 0.32, "B3LYP-D4_bonds_to_the_centre_Å": {"H₂O": [2.064, 2.183, 2.183, 2.208]}, "ωB97M-V_chemical_potential_less_that_with_no_outer_waters_kJ_per_mol": -3.8}]}, {"species": "C₃H₆NO₂⁻", "spin": "singlet", "most_positive_proton": {"on": "N", "ωB97M-V_charge_e": 0.291, "B3LYP-D4_bond_length_Å": 1.022}, "ωB97M-V_most_negative_donor's_charge_e": -0.79, "ωB97M-V_levels_eV": {"highest filled": -9.095, "lowest empty": 1.22}, "ωB97M-V_dipole_D": 9.44, "ωB97M-V_SMD_solvation_energy_kJ_per_mol": -305.9, "CCSD_T1_diagnostic": 0.0151, "B3LYP-D4_zero_point_energy_kJ_per_mol": 247.6, "symmetry_number": 1, "searched": {"relaxations by the learned potential": 176, "constitutions ranked by DFT": 1, "forms that DFT began to relax": 3}, "its_clusters_with_outer_waters": [{"hydrogen_bonds_given_to_the_outer_waters": 0, "hydrogen_bonds_taken_from_them": 6, "ωB97M-V_charge_on_them_e": -0.46, "ωB97M-V_chemical_potential_less_that_with_no_outer_waters_kJ_per_mol": -16.1}, {"hydrogen_bonds_given_to_the_outer_waters": 0, "hydrogen_bonds_taken_from_them": 7, "ωB97M-V_charge_on_them_e": -0.47, "ωB97M-V_chemical_potential_less_that_with_no_outer_waters_kJ_per_mol": -20.1}, {"hydrogen_bonds_given_to_the_outer_waters": 0, "hydrogen_bonds_taken_from_them": 5, "ωB97M-V_charge_on_them_e": -0.43, "ωB97M-V_chemical_potential_less_that_with_no_outer_waters_kJ_per_mol": -13.7}]}, {"species": "[Cu(C₃H₆NO₂)(H₂O)]", "spin": "singlet", "coordination_number": 3, "shape": "distorted T-shaped", "opposite_each_other": ["H₂O and amine N of C₃H₆NO₂"], "bonds_to_the_centre": [{"donor": "amine N of C₃H₆NO₂", "B3LYP-D4_lengths_Å": [1.967], "ωB97M-V_bond_orders": [0.25]}, {"donor": "carboxyl O of C₃H₆NO₂", "B3LYP-D4_lengths_Å": [2.272], "ωB97M-V_bond_orders": [0.07]}, {"donor": "H₂O", "B3LYP-D4_lengths_Å": [1.96], "ωB97M-V_bond_orders": [0.18]}], "ωB97M-V_charges_e": {"Cu": 0.71, "C₃H₆NO₂": -0.81, "H₂O": 0.1}, "most_positive_proton": {"on": "O", "ωB97M-V_charge_e": 0.442, "B3LYP-D4_bond_length_Å": 0.972}, "ωB97M-V_levels_eV": {"highest filled": -8.437, "lowest empty": 0.641}, "ωB97M-V_dipole_D": 15.09, "ωB97M-V_SMD_solvation_energy_kJ_per_mol": -153.9, "CCSD_T1_diagnostic": 0.018, "B3LYP-D4_zero_point_energy_kJ_per_mol": 319.8, "symmetry_number": 1, "searched": {"relaxations by the learned potential": 220, "constitutions ranked by DFT": 26, "forms that DFT began to relax": 9}, "other_forms": [{"form": "[Cu(C₃H₆NO₂)(H₂O)₂]", "spin": "singlet", "shape": "T-shaped", "donors": {"amine N of C₃H₆NO₂": 1, "H₂O": 2}, "free_energy_above_it_with_no_outer_waters_kJ_per_mol": {"ωB97M-V": 17.0, "PBE0-D3(BJ)": 14.7, "r²SCAN-D4": 13.3, "LC-ωPBE-D3(BJ)": 19.6}}], "B3LYP-D4_harmonic_wavenumbers_cm⁻¹": "45 57 72 89 120 144 229 252 278 367 384 417 481 552 583 605 695 774 845 930 1021 1027 1099 1131 1229 1325 1355 1378 1420 1442 1455 1582 1590 1592 3030 3068 3113 3136 3471 3532 3744 3813", "B3LYP-D4_atoms_Å": "Cu 0.000 0.000 0.000; N 0.750 0.217 -1.806; C 0.602 -1.044 -2.572; C 1.731 -2.011 -2.213; C -0.764 -1.704 -2.274; O -1.305 -1.458 -1.153; O -1.227 -2.477 -3.146; H 1.726 0.523 -1.828; H 0.218 0.963 -2.264; H 0.639 -0.830 -3.652; H 1.637 -2.941 -2.792; H 1.704 -2.261 -1.139; H 2.708 -1.558 -2.441; O -0.445 0.022 1.908; H -1.375 -0.168 2.118; H -0.228 0.836 2.393", "forms_compared_with_outer_waters": {"about": "Each is from its own search, and as DFT left it. Their free energies are by ωB97M-V and the learned potential's vibrations, and are unsure by about 10 kJ/mol. ", "forms": [{"form": "[Cu(C₃H₆NO₂)(H₂O)]", "spin": "singlet", "shape": "T-shaped", "donors": {"amine N of C₃H₆NO₂": 1, "carboxyl O of C₃H₆NO₂": 1, "H₂O": 1}, "free_energy_kJ_per_mol": 0}, {"form": "[Cu(C₃H₆NO₂)(H₂O)₂]", "spin": "singlet", "shape": "seesaw", "donors": {"amine N of C₃H₆NO₂": 1, "carboxyl O of C₃H₆NO₂": 1, "H₂O": 2}, "free_energy_kJ_per_mol": 3}, {"form": "[Cu(C₃H₆NO₂)(H₂O)₃]", "spin": "singlet", "shape": "tetrahedral", "donors": {"amine N of C₃H₆NO₂": 1, "H₂O": 3}, "free_energy_kJ_per_mol": 6}]}, "its_clusters_with_outer_waters": [{"hydrogen_bonds_given_to_the_outer_waters": 3, "hydrogen_bonds_taken_from_them": 4, "ωB97M-V_charge_on_them_e": -0.04, "B3LYP-D4_bonds_to_the_centre_Å": {"amine N of C₃H₆NO₂": [1.95], "carboxyl O of C₃H₆NO₂": [2.371], "H₂O": [1.928]}, "ωB97M-V_chemical_potential_less_that_with_no_outer_waters_kJ_per_mol": -10.3}], "the_first_cluster's_B3LYP-D4_atoms_Å": "Cu 0.000 0.000 0.000; N 0.643 0.070 -1.839; C 0.423 -1.211 -2.549; C 1.473 -2.244 -2.132; C -0.978 -1.762 -2.239; O -1.462 -1.515 -1.089; O -1.539 -2.464 -3.112; H 1.629 0.332 -1.916; H 0.109 0.814 -2.317; H 0.485 -1.049 -3.637; H 1.324 -3.186 -2.679; H 1.410 -2.448 -1.051; H 2.482 -1.867 -2.359; O -0.504 0.016 1.861; H -1.500 -0.083 1.961; H -0.272 0.834 2.384; O -1.557 -3.498 0.862; H -1.555 -2.827 0.144; H -0.815 -3.227 1.449; O -3.579 1.998 -2.203; H -3.675 1.225 -1.587; H -3.751 2.779 -1.657; O -1.061 2.004 -3.312; H -1.958 2.030 -2.897; H -0.732 2.914 -3.248; O -3.133 -0.167 2.093; H -3.348 -1.104 2.352; H -3.436 -0.095 1.153; O 0.456 -2.510 2.544; H 0.279 -2.712 3.475; H 0.174 -1.574 2.428; O -3.611 -2.784 2.568; H -4.478 -2.972 2.137; H -2.924 -3.105 1.933; O -3.780 -3.754 -2.332; H -2.962 -3.264 -2.623; H -4.092 -4.224 -3.119; O -3.738 -0.169 -0.573; H -2.926 -0.682 -0.813; H -4.480 -0.787 -0.778; O -6.073 -3.165 1.349; H -6.322 -4.097 1.254; H -5.951 -2.837 0.424; O -0.190 2.195 3.375; H 0.025 2.999 2.878; H -1.165 2.249 3.549; O -2.888 1.985 3.779; H -3.443 2.715 3.464; H -3.080 1.231 3.170; O -5.574 -2.141 -1.146; H -6.313 -1.965 -1.747; H -4.955 -2.746 -1.642"}], "run_times": ["a search by a learned potential (OrbMol-v2, with a cheap continuum), with single points by B3LYP-D4 in C-PCM water in PySCF, 3 runs (3 to 16 atoms): 18 to 107 s each on 8 vCPUs (AMD EPYC).", "relaxation of the likeliest forms by B3LYP-D4 in C-PCM water, in PySCF, 3 runs (3 to 13 atoms): 17 to 305 s each on 4 vCPUs (AMD EPYC).", "a search by a learned potential (OrbMol-v2, with a cheap continuum), with single points and forces by B3LYP-D4 in C-PCM water in PySCF (13 atoms): 83 s on 8 vCPUs (AMD EPYC).", "vibrations by B3LYP-D4 in C-PCM water, in PySCF, 5 runs (3 to 13 atoms): 5 to 208 s each on 4 vCPUs (AMD EPYC, Intel Xeon).", "def2-TZVPD single points in PySCF, in four functionals in SMD water, and in ωB97M-V also in C-PCM and a vacuum, 11 runs (3 to 19 atoms): 11 to 706 s each on 4 vCPUs (AMD EPYC, Intel Xeon).", "a search of outer waters by a learned potential (OrbMol-v2, with a cheap continuum), 10 runs (46 to 58 atoms): 643 to 1,506 s each on 32 vCPUs (AMD EPYC).", "relaxation with outer waters by B3LYP-D4 in C-PCM water, in PySCF, 10 runs (46 to 58 atoms): 387 to 916 s each on 16 vCPUs (AMD EPYC, Intel Xeon).", "def2-TZVPD single points in PySCF, in three functionals in SMD water, 8 runs (46 to 52 atoms): 637 to 1,385 s each on 16 vCPUs (AMD EPYC, Intel Xeon).", "vibrations with outer waters by B3LYP-D4 in C-PCM water, in PySCF, 9 runs (48 to 52 atoms): 1,102 to 1,823 s each on 32 vCPUs (AMD EPYC, Intel Xeon).", "a search by a learned potential (OrbMol-v2, with a cheap continuum), with single points and forces by B3LYP-D4 in C-PCM water in PySCF (22 atoms): 528 s on 16 vCPUs (AMD EPYC).", "relaxation of the likeliest forms by B3LYP-D4 in C-PCM water, in PySCF (22 atoms): 1,055 s on 8 vCPUs (AMD EPYC).", "vibrations by B3LYP-D4 in C-PCM water, in PySCF, 2 runs (16 to 19 atoms): 190 to 360 s each on 16 vCPUs (AMD EPYC, Intel Xeon).", "a search for forms with more bound waters by a learned potential (OrbMol-v2, with a cheap continuum), with single points by B3LYP-D4 in C-PCM water in PySCF (22 atoms): 88 s on 8 vCPUs (AMD EPYC).", "def2-TZVPD single points in PySCF, in three functionals in SMD water, 2 runs (55 to 58 atoms): 670 to 968 s each on 32 vCPUs (AMD EPYC, Intel Xeon)."]}